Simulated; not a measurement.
{"formula": "Rb2Zn2AsP", "space_group": "P-6m2", "property": "point defect", "of": {"defect": "As on P's site"}, "method": {"name": "HSE06 supercell at one k-point, with the atoms held where r²SCAN+rVV10 left them after a search in PBEsol, and corrected for its size", "program": "VASP 6.6.1, with our DFT code for the band gap and the permittivities, and pydefect 0.10.1 for the correction"}, "notes": ["Charges from +2 to −2 were calculated, in a supercell of 54 atoms whose images lie 10.8 Å apart. There, at one mean-value k-point, away from Γ, VASP relaxed 17 defect structures with PBEsol, and then, with r²SCAN+rVV10, the best at each charge that the defect held. A relaxation stops, often at its first step in the second functional, once it is predicted to gain under 4 meV more in the first or 8 meV in the second, and that gain is counted. One that runs out of steps may have up to 50 meV left. The size correction (after Kumagai and Oba) uses a static permittivity of 6.7 to 13.0 by axis.", "VASP then ran HSE06 on one of the defect's structures and on the perfect cell, with the atoms held. Those are the states that were stable in r²SCAN or might become so, and the hybrid hasn't tested any other charge. The valence-band top is the perfect cell's highest level, moved by r²SCAN's step from its k-point to the true top, and the gap of 1.2 eV is HSE06's by our DFT code.", "An electron that might trap itself beside it wasn't sought. Only the nearest neighbours are listed, so longer bonds may be left out."], "caution": "The crystal's structure or ground state is in some doubt; see the notes after the results.", "values": {"host_band_gap_eV": 1.18, "stable_charges": [0], "transition_levels": []}, "structure": {"cell": {"a": 4.144, "c": 10.777}, "sites": [["Rb", "2g", 0, 0, 0.2472], ["Zn", "1c", "1/3", "2/3", 0], ["Zn", "1f", "2/3", "1/3", 0.5], ["As", "1d", "1/3", "2/3", 0.5], ["P", "1e", "2/3", "1/3", 0]], "relaxed_in": "r²SCAN+rVV10", "starting_structure": "a calculated one from the Open Quantum Materials Database"}, "ground_state": {"method": "r²SCAN+rVV10", "program": "our DFT code", "energy_above_hull_meV_per_atom": 7, "magnetic_order": "none"}, "notes_on_the_results": {"notes": ["The defect is neutral at every Fermi level, with no level found in the gap. No positive state was found to be stable in the gap. No negative state was found to be stable in the gap.", "Counting from the valence-band top, the study from r²SCAN+rVV10's energies, in the same gap, has no level in the gap.", "At a charge of 0, it has 3 Zn at 2.47 Å, where P had 3 Zn at 2.39 Å.", "The remaining notes are on the crystal's structure and ground state.", "At its size, the gap in r²SCAN+rVV10 is typically 20 to 40% too narrow, by our tests, and can be under half the real one."], "on_the_method": {"known_error": "This sort of defect wasn't checked systematically, but donors' levels deeper than 0.1 eV were 0.3 eV from measured ones on average, and anion vacancies' 0.5 eV."}}, "run_times": {"this_property": ["Our DFT code, r²SCAN single point, 2 runs (6 atoms): 12 s (324 k-points) and 13 s (108 k-points) on 4 vCPUs (Intel Xeon).", "Our DFT code, r²SCAN single point with band energies, 3 runs (6 atoms): from 11 s (192 k-points, bands at 3 k-points) to 33 s (192 k-points, bands at 87 k-points) on 4 vCPUs (Intel Xeon), summing to 56 s.", "Our DFT code, HSE06 single point with band energies (6 atoms, 147 k-points, bands at 1 k-point): 38 s on 16 vCPUs (Intel Xeon).", "Our DFT code, r²SCAN DFPT Γ-point phonons, permittivity and Born charges with their ground state (6 atoms, 192 k-points, 3,200-point k-mesh for the density and further k-points of its own for the field's response): 1.7 min on 16 vCPUs (Intel Xeon).", "pydefect, finite-size charge corrections, 14 runs: 2 to 3 s each on 4 vCPUs, summing to 30 s.", "Its runs, timed or not, include those on the perfect crystal, and the semilocal search for the defect's structures."]}}